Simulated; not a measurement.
{"series": "Wet etching of Si(OH)₃–Si(SiH₃)(GeH₃)₂, with 3 further water molecules", "what_changes": "the etchant", "about": "These values are gathered from the members' own records, and the series may have further members that aren't given here. A pair of members is compared in the methods that have both. The methods disagree on it if two put it in opposite orders, each by more than any stated margin, and it's otherwise too close to tell if one is within that margin. Signs are counted likewise. A percentage is null where the mean size is within the margin. Agreement between methods doesn't show that they're right.", "quantities": [{"quantity": "the free-energy barrier at 25 °C, in kJ/mol, as the largest rise from the separate reactants, their complex or an intermediate", "methods_and_checks": ["Each cluster is a free molecule, whose name gives the bond that breaks after a dash, or as atoms 1 and 2 of its SMILES, and one step's rate isn't a film's etch rate. The functionals' values are def2-TZVPD single points by PySCF 2.15.1, in SMD water unless another continuum is named, on B3LYP-D4's structures, which a learned potential proposed, and with B3LYP-D4's vibrations. Any CCSD(T) is Psi4 1.11's DLPNO, with MP2's correction to the basis limit and ωB97M-V's solvation. The separate reactants are the cluster alone, and the etchant with its waters, each at 1 mol/L but for water, which is pure. Every method's barrier is along the path whose top is the lowest found by ωB97M-V, though it may start from a minimum beside that path, and every method's highest free energy is on that same path, which needn't be the lowest by the other methods. These calculations missed their check against measurements. ωB97M-V's barriers are 13 kJ/mol (17%) off on average for molecules in water, and order 49 of 53 clearly different pairs rightly, but its differences are about as far off as the measured ones are large. Against films' etch rates it's 27 kJ/mol (30%) off for Si, Ge and their compounds, and 44 (54%) too low for metals' oxides. It orders only 24 of 35 clear pairs of films rightly, and wrongly makes nitride faster than silica in dilute HF, and Ge slower than Si in H₂O₂.", {"for": ["OH⁻"], "about": "Water's own path also runs in such a bath, so a barrier above water's doesn't mean that this etchant slows the step."}, {"for": ["H₂O₂, as an oxidant", "HO₂⁻, as an oxidant", "peracetic acid, as an oxidant"], "about": "In our oxidations by peroxides, ωB97M-V is on average 14 kJ/mol (about 12% of the barrier) above CCSD(T) at 100 highest saddles whose O–O is over 1.7 Å, by up to 49, but on average level with it at 292 shorter ones. So a barrier with a long O–O is probably too high, and its choice between two mechanisms with unlike O–O lengths is unreliable."}, {"for": ["H₂O₂, as an oxidant", "HO₂⁻, as an oxidant", "peracetic acid, as an oxidant"], "about": "The products' complex is the lowest oxidised form that was found, which may lie further steps beyond the last saddle."}], "members": [{"member": "water", "note": "Associative.", "ωB97M-V": 83.9, "PBE0-D3(BJ)": 78.0, "r²SCAN-D4": 71.1, "LC-ωPBE-D3(BJ)": 95.4, "ωB97M-V in C-PCM": 86.4}, {"member": "OH⁻", "note": "Associative.", "ωB97M-V": 52.9, "PBE0-D3(BJ)": 62.4, "r²SCAN-D4": 57.2, "LC-ωPBE-D3(BJ)": 54.4, "ωB97M-V in C-PCM": 49.6}, {"member": "HF", "note": "Associative.", "ωB97M-V": 54.5, "PBE0-D3(BJ)": 54.9, "r²SCAN-D4": 50.1, "LC-ωPBE-D3(BJ)": 74.4, "ωB97M-V in C-PCM": 66.8}, {"member": "F⁻", "note": "Associative.", "ωB97M-V": 36.4, "PBE0-D3(BJ)": 44.0, "r²SCAN-D4": 36.6, "LC-ωPBE-D3(BJ)": 49.9, "ωB97M-V in C-PCM": 42.1}, {"member": "HF₂⁻", "note": "Associative.", "ωB97M-V": 61.8, "PBE0-D3(BJ)": 63.2, "r²SCAN-D4": 56.3, "LC-ωPBE-D3(BJ)": 69.1, "ωB97M-V in C-PCM": 57.5}, {"member": "H₂O₂, as an oxidant", "note": "Oxidation in several steps.", "ωB97M-V": 95.4, "PBE0-D3(BJ)": 82.4, "r²SCAN-D4": 55.5, "LC-ωPBE-D3(BJ)": 116.8, "ωB97M-V in C-PCM": 100.2}, {"member": "HO₂⁻, as an oxidant", "note": "Oxidation in several steps.", "ωB97M-V": 35.0, "PBE0-D3(BJ)": 45.6, "r²SCAN-D4": 42.8, "LC-ωPBE-D3(BJ)": 60.6, "ωB97M-V in C-PCM": 33.8}, {"member": "peracetic acid, as an oxidant", "note": "Oxidation in several steps.", "ωB97M-V": 70.6, "PBE0-D3(BJ)": 74.9, "r²SCAN-D4": 65.2, "LC-ωPBE-D3(BJ)": 85.0, "ωB97M-V in C-PCM": 80.5}], "agreement": {"margin": 4.0, "all methods": {"on_each_member's_sign": {"agree": 8, "disagree": 0}, "on_each_pair's_order": {"agree": 18, "disagree": 6, "too_close_to_tell": 4}}, "PBE0-D3(BJ) against ωB97M-V": {"on_each_member's_sign": {"agree": 8, "disagree": 0}, "on_each_pair's_order": {"agree": 24, "disagree": 0, "too_close_to_tell": 4}, "mean_difference": 1.86, "mean_absolute_difference_as_percent_of_the_mean_size": 10.7, "mean_absolute_difference_in_changes_between_members_as_percent_of_their_mean_size": 37.0}, "r²SCAN-D4 against ωB97M-V": {"on_each_member's_sign": {"agree": 8, "disagree": 0}, "on_each_pair's_order": {"agree": 21, "disagree": 2, "too_close_to_tell": 5}, "mean_difference": -6.96, "mean_absolute_difference_as_percent_of_the_mean_size": 16.4, "mean_absolute_difference_in_changes_between_members_as_percent_of_their_mean_size": 60.7}, "LC-ωPBE-D3(BJ) against ωB97M-V": {"on_each_member's_sign": {"agree": 8, "disagree": 0}, "on_each_pair's_order": {"agree": 24, "disagree": 2, "too_close_to_tell": 2}, "mean_difference": 14.4, "mean_absolute_difference_as_percent_of_the_mean_size": 23.5, "mean_absolute_difference_in_changes_between_members_as_percent_of_their_mean_size": 36.8}, "ωB97M-V in C-PCM against ωB97M-V": {"on_each_member's_sign": {"agree": 8, "disagree": 0}, "on_each_pair's_order": {"agree": 25, "disagree": 1, "too_close_to_tell": 2}, "mean_difference": 3.3, "mean_absolute_difference_as_percent_of_the_mean_size": 9.0, "mean_absolute_difference_in_changes_between_members_as_percent_of_their_mean_size": 28.5}}}, {"quantity": "the path's highest free energy above the separate reactants at 25 °C, in kJ/mol", "methods_and_checks": ["Each cluster is a free molecule, whose name gives the bond that breaks after a dash, or as atoms 1 and 2 of its SMILES, and one step's rate isn't a film's etch rate. The functionals' values are def2-TZVPD single points by PySCF 2.15.1, in SMD water unless another continuum is named, on B3LYP-D4's structures, which a learned potential proposed, and with B3LYP-D4's vibrations. Any CCSD(T) is Psi4 1.11's DLPNO, with MP2's correction to the basis limit and ωB97M-V's solvation. The separate reactants are the cluster alone, and the etchant with its waters, each at 1 mol/L but for water, which is pure. Every method's barrier is along the path whose top is the lowest found by ωB97M-V, though it may start from a minimum beside that path, and every method's highest free energy is on that same path, which needn't be the lowest by the other methods. These calculations missed their check against measurements. ωB97M-V's barriers are 13 kJ/mol (17%) off on average for molecules in water, and order 49 of 53 clearly different pairs rightly, but its differences are about as far off as the measured ones are large. Against films' etch rates it's 27 kJ/mol (30%) off for Si, Ge and their compounds, and 44 (54%) too low for metals' oxides. It orders only 24 of 35 clear pairs of films rightly, and wrongly makes nitride faster than silica in dilute HF, and Ge slower than Si in H₂O₂.", {"for": ["OH⁻"], "about": "Water's own path also runs in such a bath, so a barrier above water's doesn't mean that this etchant slows the step."}, {"for": ["H₂O₂, as an oxidant", "HO₂⁻, as an oxidant", "peracetic acid, as an oxidant"], "about": "In our oxidations by peroxides, ωB97M-V is on average 14 kJ/mol (about 12% of the barrier) above CCSD(T) at 100 highest saddles whose O–O is over 1.7 Å, by up to 49, but on average level with it at 292 shorter ones. So a barrier with a long O–O is probably too high, and its choice between two mechanisms with unlike O–O lengths is unreliable."}, {"for": ["H₂O₂, as an oxidant", "HO₂⁻, as an oxidant", "peracetic acid, as an oxidant"], "about": "The products' complex is the lowest oxidised form that was found, which may lie further steps beyond the last saddle."}], "members": [{"member": "water", "ωB97M-V": 83.9, "PBE0-D3(BJ)": 76.7, "r²SCAN-D4": 71.0, "LC-ωPBE-D3(BJ)": 95.4, "ωB97M-V in C-PCM": 86.4}, {"member": "OH⁻", "ωB97M-V": 33.9, "PBE0-D3(BJ)": 39.6, "r²SCAN-D4": 31.3, "LC-ωPBE-D3(BJ)": 42.1, "ωB97M-V in C-PCM": 30.9}, {"member": "HF", "ωB97M-V": 54.5, "PBE0-D3(BJ)": 54.9, "r²SCAN-D4": 50.1, "LC-ωPBE-D3(BJ)": 74.4, "ωB97M-V in C-PCM": 66.8}, {"member": "F⁻", "ωB97M-V": 36.4, "PBE0-D3(BJ)": 44.0, "r²SCAN-D4": 36.6, "LC-ωPBE-D3(BJ)": 49.9, "ωB97M-V in C-PCM": 42.1}, {"member": "HF₂⁻", "ωB97M-V": 61.8, "PBE0-D3(BJ)": 63.2, "r²SCAN-D4": 56.3, "LC-ωPBE-D3(BJ)": 69.1, "ωB97M-V in C-PCM": 57.5}, {"member": "H₂O₂, as an oxidant", "ωB97M-V": 95.4, "PBE0-D3(BJ)": 82.4, "r²SCAN-D4": 55.5, "LC-ωPBE-D3(BJ)": 116.8, "ωB97M-V in C-PCM": 100.2}, {"member": "HO₂⁻, as an oxidant", "ωB97M-V": 29.8, "PBE0-D3(BJ)": 34.9, "r²SCAN-D4": 29.9, "LC-ωPBE-D3(BJ)": 58.7, "ωB97M-V in C-PCM": 27.9}, {"member": "peracetic acid, as an oxidant", "ωB97M-V": 70.6, "PBE0-D3(BJ)": 74.9, "r²SCAN-D4": 65.2, "LC-ωPBE-D3(BJ)": 85.0, "ωB97M-V in C-PCM": 80.5}], "agreement": {"margin": 4.0, "all methods": {"on_each_member's_sign": {"agree": 8, "disagree": 0}, "on_each_pair's_order": {"agree": 20, "disagree": 5, "too_close_to_tell": 3}}, "PBE0-D3(BJ) against ωB97M-V": {"on_each_member's_sign": {"agree": 8, "disagree": 0}, "on_each_pair's_order": {"agree": 26, "disagree": 0, "too_close_to_tell": 2}, "mean_difference": 0.538, "mean_absolute_difference_as_percent_of_the_mean_size": 9.6, "mean_absolute_difference_in_changes_between_members_as_percent_of_their_mean_size": 27.6}, "r²SCAN-D4 against ωB97M-V": {"on_each_member's_sign": {"agree": 8, "disagree": 0}, "on_each_pair's_order": {"agree": 23, "disagree": 2, "too_close_to_tell": 3}, "mean_difference": -8.8, "mean_absolute_difference_as_percent_of_the_mean_size": 15.2, "mean_absolute_difference_in_changes_between_members_as_percent_of_their_mean_size": 43.4}, "LC-ωPBE-D3(BJ) against ωB97M-V": {"on_each_member's_sign": {"agree": 8, "disagree": 0}, "on_each_pair's_order": {"agree": 24, "disagree": 3, "too_close_to_tell": 1}, "mean_difference": 15.6, "mean_absolute_difference_as_percent_of_the_mean_size": 26.8, "mean_absolute_difference_in_changes_between_members_as_percent_of_their_mean_size": 29.7}, "ωB97M-V in C-PCM against ωB97M-V": {"on_each_member's_sign": {"agree": 8, "disagree": 0}, "on_each_pair's_order": {"agree": 25, "disagree": 1, "too_close_to_tell": 2}, "mean_difference": 3.25, "mean_absolute_difference_as_percent_of_the_mean_size": 9.5, "mean_absolute_difference_in_changes_between_members_as_percent_of_their_mean_size": 25.1}}}, {"quantity": "the free energy of the whole reaction with the neutral reagent, between separate molecules with no explicit water at 25 °C, in kJ/mol", "methods_and_checks": ["Each cluster is a free molecule, whose name gives the bond that breaks after a dash, or as atoms 1 and 2 of its SMILES, and one step's rate isn't a film's etch rate. The functionals' values are def2-TZVPD single points by PySCF 2.15.1, in SMD water unless another continuum is named, on B3LYP-D4's structures, which a learned potential proposed, and with B3LYP-D4's vibrations. Any CCSD(T) is Psi4 1.11's DLPNO, with MP2's correction to the basis limit and ωB97M-V's solvation. The separate reactants are the cluster alone, and the etchant with its waters, each at 1 mol/L but for water, which is pure.", "Against eight measured equilibria, ωB97M-V's net reactions are 28 kJ/mol (109%) too favourable for the four in which HF replaces a borate's OH, and 6 (47%) off on average for the rest.", {"for": ["HF"], "about": "Against the NBS tables (Wagman et al., J. Phys. Chem. Ref. Data 11, Suppl. 2, 1982), ωB97M-V in SMD hydrates a lone HF 14 kJ/mol (43%) too weakly, and a water 4 kJ/mol (16%) too strongly, which by itself makes the side with HF too high."}], "members": [{"member": "water", "ωB97M-V": -114.5, "PBE0-D3(BJ)": -94.7, "r²SCAN-D4": -109.9, "LC-ωPBE-D3(BJ)": -98.6, "CCSD(T)": -112.3, "ωB97M-V in C-PCM": -118.8}, {"member": "HF", "ωB97M-V": -148.7, "PBE0-D3(BJ)": -127.6, "r²SCAN-D4": -146.1, "LC-ωPBE-D3(BJ)": -131.7, "CCSD(T)": -147.4, "ωB97M-V in C-PCM": -150.6}, {"member": "H₂O₂, as an oxidant", "ωB97M-V": -512.5, "PBE0-D3(BJ)": -487.4, "r²SCAN-D4": -502.1, "LC-ωPBE-D3(BJ)": -501.4, "CCSD(T)": -522.4, "ωB97M-V in C-PCM": -510.7}, {"member": "peracetic acid, as an oxidant", "ωB97M-V": -515.9, "PBE0-D3(BJ)": -488.4, "r²SCAN-D4": -496.0, "LC-ωPBE-D3(BJ)": -505.7, "CCSD(T)": -523.0, "ωB97M-V in C-PCM": -512.1}], "agreement": {"margin": 4.0, "all methods": {"on_each_member's_sign": {"agree": 4, "disagree": 0}, "on_each_pair's_order": {"agree": 5, "disagree": 1}}, "PBE0-D3(BJ) against ωB97M-V": {"on_each_member's_sign": {"agree": 4, "disagree": 0}, "on_each_pair's_order": {"agree": 5, "disagree": 0, "too_close_to_tell": 1}, "mean_difference": 23.4, "mean_absolute_difference_as_percent_of_the_mean_size": 7.2, "mean_absolute_difference_in_changes_between_members_as_percent_of_their_mean_size": 1.7}, "r²SCAN-D4 against ωB97M-V": {"on_each_member's_sign": {"agree": 4, "disagree": 0}, "on_each_pair's_order": {"agree": 5, "disagree": 0, "too_close_to_tell": 1}, "mean_difference": 9.37, "mean_absolute_difference_as_percent_of_the_mean_size": 2.9, "mean_absolute_difference_in_changes_between_members_as_percent_of_their_mean_size": 3.7}, "LC-ωPBE-D3(BJ) against ωB97M-V": {"on_each_member's_sign": {"agree": 4, "disagree": 0}, "on_each_pair's_order": {"agree": 5, "disagree": 0, "too_close_to_tell": 1}, "mean_difference": 13.6, "mean_absolute_difference_as_percent_of_the_mean_size": 4.2, "mean_absolute_difference_in_changes_between_members_as_percent_of_their_mean_size": 1.6}, "CCSD(T) against ωB97M-V": {"on_each_member's_sign": {"agree": 4, "disagree": 0}, "on_each_pair's_order": {"agree": 5, "disagree": 0, "too_close_to_tell": 1}, "mean_difference": -3.38, "mean_absolute_difference_as_percent_of_the_mean_size": 1.6, "mean_absolute_difference_in_changes_between_members_as_percent_of_their_mean_size": 2.9}, "ωB97M-V in C-PCM against ωB97M-V": {"on_each_member's_sign": {"agree": 4, "disagree": 0}, "on_each_pair's_order": {"agree": 5, "disagree": 0, "too_close_to_tell": 1}, "mean_difference": -0.15, "mean_absolute_difference_as_percent_of_the_mean_size": 0.9, "mean_absolute_difference_in_changes_between_members_as_percent_of_their_mean_size": 1.8}}}]}